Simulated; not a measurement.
{"formula": "Ni6Ir2Ge", "space_group": "P-1", "property": "relaxed structure and formation energy", "method": {"name": "r²SCAN", "program": "dft", "known_error": "On magnetic metals in our tests, it missed measured formation enthalpies by 0.08 eV per atom and volumes by 2% on average. Its competing phases and elements may have used any of our builds. Put on one zero, their energies agreed within 0.13 meV per atom in nine of ten, but about one magnetic run in fifty ended in another state."}, "notes": ["A learned potential took the relaxation's first steps, and DFT finished it. No distortion of lower symmetry was looked for, except any that an order of spins or orbitals brings, so the crystal may be unstable against one.", "The values with spin–orbit coupling rest on a further run, with no atom moved and the spins started along c. All the others leave it out.", "The hull is built from a list of measured and predicted phases of these elements, in the same method. Most of those were relaxed by a learned potential and then loosely by DFT, which in a few left the potential's cell as it was.", "In our tests the cohesive energies of 22 transition metals missed by 0.4 eV per atom on average, and a compound carries its elements' errors in proportion.", "The states at the Fermi level are averaged over about 0.1 eV.", "A label such as Ni1 counts that element's sites, in the structure's order.", "The formation energy is relative to ferromagnetic fcc Ni, fcc Ir and diamond Ge.", "Our list of phases has no other structure of this formula, so none was compared.", "r²SCAN can give a metal moments that are too large, or that the real one lacks, and can choose the wrong order."], "structure": {"cell": {"a": 4.456, "b": 6.231, "c": 7.996, "alpha": 104.14, "beta": 100.08, "gamma": 91.1}, "sites": [["Ni", "2i", 0.0512, 0.3107, 0.4204], ["Ni", "2i", 0.0662, 0.808, 0.916], ["Ni", "2i", 0.1628, 0.4155, 0.7423], ["Ni", "2i", 0.2708, 0.0319, 0.5806], ["Ni", "2i", 0.3828, 0.134, 0.913], ["Ni", "2i", 0.3892, 0.6416, 0.4226], ["Ir", "2i", 0.1715, 0.9234, 0.2542], ["Ir", "2i", 0.2808, 0.5272, 0.0852], ["Ge", "2i", 0.4924, 0.7452, 0.7434]], "relaxed_in": "r²SCAN", "before_relaxation": {"source": "a calculated one from the Alexandria database", "space_group": "P-1", "cell": {"a": 4.499, "b": 6.296, "c": 8.06, "alpha": 104.41, "beta": 100.08, "gamma": 91.2}, "sites": [["Ni", "2i", 0.0545, 0.3089, 0.4192], ["Ni", "2i", 0.0646, 0.8081, 0.916], ["Ni", "2i", 0.1623, 0.4159, 0.7431], ["Ni", "2i", 0.2704, 0.0305, 0.5808], ["Ni", "2i", 0.3822, 0.1353, 0.9133], ["Ni", "2i", 0.3872, 0.6425, 0.422], ["Ir", "2i", 0.1719, 0.9232, 0.2535], ["Ir", "2i", 0.2805, 0.529, 0.0855], ["Ge", "2i", 0.4887, 0.7435, 0.7422]]}}, "values": {"formation_energy_eV_per_atom": -0.056, "energy_above_hull_meV_per_atom": 62, "cohesive_energy_eV_per_atom": 5.17, "band_gap_eV": 0.0, "states_at_fermi_level_per_eV_per_atom": 1.06, "unenhanced_sommerfeld_coefficient_mJ_per_K2_per_mol_of_atoms": 2.49, "density_g_per_cm3": 12.71, "volume_Å3_per_atom": 11.75, "magnetic_order": "ferromagnetic", "kind_of_order_is_decided_in_this_method": true, "net_moment_μB_per_formula_unit": 3.59, "formation_energy_with_spin_orbit_eV_per_atom": -0.062, "band_gap_with_spin_orbit_eV": 0.0, "states_at_fermi_level_with_spin_orbit_per_eV_per_atom": 1.06, "dimensions_of_bonding": 3, "is_polar": false, "nearest_neighbours_Å": {"Ni–Ge": 2.44, "Ni–Ni": 2.45, "Ni–Ir": 2.49, "Ir–Ge": 2.52}, "neighbours": {"Ni1": "9 Ni at 2.45 to 2.56 Å, 2 Ge at 2.52 and 2.59 Å and 1 Ir at 2.57 Å [cuboctahedron]", "Ni2 and Ni5": "6 Ni at 2.46 to 2.60 Å, 2 Ge at 2.52 to 2.66 Å and 4 Ir at 2.54 to 2.59 Å [cuboctahedron]", "Ni3": "7 Ni at 2.45 to 2.59 Å, 1 Ge at 2.50 Å and 4 Ir at 2.57 to 2.61 Å [cuboctahedron]", "Ni4": "3 Ir (1 at 2.49, 1 at 2.54 and 1 at 2.58 Å), 8 Ni at 2.50 to 2.59 Å and 1 Ge at 2.57 Å [cuboctahedron]", "Ni6": "2 Ge at 2.44 and 2.57 Å, 8 Ni at 2.49 to 2.56 Å and 2 Ir at 2.57 Å [cuboctahedron]", "Ir1": "10 Ni at 2.49 to 2.58 Å, 1 Ge at 2.52 Å and 1 Ir at 2.61 Å [cuboctahedron]", "Ir2": "1 Ge at 2.55 Å, 3 Ir (1 at 2.55, 1 at 2.60 and 1 at 2.61 Å) and 8 Ni at 2.56 to 2.61 Å [cuboctahedron]", "Ge": "10 Ni at 2.44 to 2.66 Å and 2 Ir at 2.52 and 2.55 Å [cuboctahedron]"}, "lowest_mixture_of_other_formulas": [{"formula": "Ni3Ge", "space_group": "Pm-3m", "share_of_atoms": 0.444, "formation_energy_eV_per_atom": -0.244, "structure_is_from": "the Materials Project"}, {"formula": "NiIr", "space_group": "I4_1/amd", "share_of_atoms": 0.444, "formation_energy_eV_per_atom": -0.021, "structure_is_from": "Alexandria"}, {"formula": "Ni", "share_of_atoms": 0.111}], "energy_above_that_mixture_meV_per_atom": 62}, "run_times": {"relaxation_and_ground_state": ["The learned potential PET-OMat, first guess at the structure, which DFT may not use (18 atoms): 7 s on 4 vCPUs (AMD EPYC).", "r²SCAN single point, 55 runs: from 17 s (18 atoms, 54 k-points, spin-polarised) to 3.1 min (18 atoms, 480 k-points, spin-polarised) on 16 vCPUs, summing to 54 min.", "r²SCAN relaxation, 3 runs (spin-polarised, 5 steps): from 1.8 min (36 atoms, 100 k-points) to 2.2 min (18 atoms, 168 k-points) on 16 vCPUs (Intel Xeon), summing to 5.9 min.", "r²SCAN single point (18 atoms, 160 k-points, spin-polarised, light settings): 11 min on 16 vCPUs (Intel Xeon).", "r²SCAN single point with band energies, 2 runs (18 atoms, 480 k-points, bands at 287 k-points, spin-polarised): 3.1 to 3.9 min each on 16 vCPUs (Intel Xeon).", "r²SCAN single point with density of states (18 atoms, 96 k-points, 768-point k-mesh for the density of states, spin-polarised): 64 s on 16 vCPUs (Intel Xeon).", "r²SCAN+SOC single point with density of states (18 atoms, 96 k-points, 768-point k-mesh for the density of states): 8.9 min on 16 vCPUs (Intel Xeon).", "Together these used 23 vCPU-hours."]}}